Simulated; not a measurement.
{"formula": "Lu2TiO5", "space_group": "Cmcm", "property": "Seebeck coefficient against doping and temperature", "of": {"carriers": "electrons"}, "method": {"name": "Boltzmann equation at a constant relaxation time, on r²SCAN's bands with spin–orbit coupling", "program": "The DFT code and BoltzTraP2 26.3.1", "known_error": "In our only tests with gaps over 1 eV in r²SCAN, on three oxides and TiCoSb, whose gaps reach 2.2 eV, it fell short of all 14 measured coefficients, typically by a third. Our checks add no k-points between the lines that a note describes, so a value can occasionally be off by several times what they show, above all where many bands cross near an edge, as in a supercell."}, "notes": ["Each mass is that of one parabolic band with as many electrons and the same conductivity or Seebeck coefficient.", "The values without an axis are for grains of all orientations side by side.", "While one sign of carrier conducts, the coefficient depends on how the relaxation time changes with energy, and not on its length. The second set of values has scattering in proportion to the density of states, which in doped crystals missed measurements by more, nearly always falling short, and sometimes had the wrong sign.", "Doping only moves the Fermi level in the static crystal's bands, which is crude at 10²¹ per cm³. Phonon drag and polarons are left out, and whether the crystal can be so doped or so heated isn't calculated.", "The remaining notes are on the crystal's structure and ground state.", "In a wide-gap oxide of Ti, V, Nb, Ta, Mo or W, the gap in r²SCAN is typically 0 to 15% below the measured edge of absorption, by our tests."], "caution": "Some of these results are doubtful; see the notes after them.", "values": {"net_doping_per_cm3": [1e+18, 1e+19, 1e+20, 1e+21], "seebeck_coefficient_microvolt_per_K": {"300 K": [-799, -601, -403, -208], "600 K": [-841, -642, -444, -243], "900 K": [-863, -665, -466, -266]}, "seebeck_coefficient_with_scattering_by_density_of_states_microvolt_per_K": {"300 K": [-759, -561, -364, -182], "600 K": [-827, -628, -430, -232], "900 K": [-859, -661, -463, -264]}, "seebeck_coefficient_by_axis_microvolt_per_K": {"a": {"300 K": [-809, -611, -413, -221], "600 K": [-850, -652, -453, -252], "900 K": [-872, -674, -475, -275]}, "b": {"300 K": [-760, -562, -364, -169], "600 K": [-808, -610, -411, -211], "900 K": [-832, -634, -435, -235]}, "c": {"300 K": [-806, -607, -408, -204], "600 K": [-835, -636, -438, -236], "900 K": [-854, -655, -457, -256]}}, "conductivity_over_relaxation_time_1e18_per_ohm_m_s": {"300 K": [0.0052, 0.052, 0.52, 5.1], "600 K": [0.0042, 0.042, 0.42, 4.0], "900 K": [0.0033, 0.033, 0.33, 3.2]}, "conductivity_over_relaxation_time_by_axis_1e18_per_ohm_m_s": {"a": {"300 K": [0.0089, 0.089, 0.89, 8.8], "600 K": [0.0078, 0.078, 0.77, 7.6], "900 K": [0.0063, 0.063, 0.63, 6.2]}, "b": {"300 K": [0.0029, 0.029, 0.28, 2.5], "600 K": [0.0017, 0.017, 0.17, 1.6], "900 K": [0.0012, 0.012, 0.12, 1.1]}, "c": {"300 K": [0.0039, 0.039, 0.39, 4.0], "600 K": [0.0031, 0.031, 0.31, 3.0], "900 K": [0.0023, 0.023, 0.23, 2.2]}}, "fermi_level_above_the_conduction_band_bottom_eV": {"300 K": [-0.18, -0.12, -0.06, 0.01], "600 K": [-0.41, -0.29, -0.17, -0.04], "900 K": [-0.65, -0.47, -0.29, -0.11]}, "conductivity_mass_in_electron_masses": {"300 K": [5.4, 5.4, 5.4, 5.5], "600 K": [6.7, 6.7, 6.7, 7.0], "900 K": [8.6, 8.6, 8.6, 8.9]}, "seebeck_mass_in_electron_masses": {"300 K": [11, 11, 11, 10], "600 K": [7.3, 7.3, 7.3, 6.9], "900 K": [5.8, 5.8, 5.8, 5.6]}, "highest_power_factor_over_relaxation_time_1e10_W_per_m_K2_s": {"300 K": 22, "600 K": 24, "900 K": 22}, "doping_at_that_power_factor_per_cm3": {"300 K": 1e+21, "600 K": 1e+21, "900 K": 1e+21}, "seebeck_coefficient_at_that_power_factor_microvolt_per_K": {"300 K": -208, "600 K": -243, "900 K": -266}, "gap_of_these_bands_eV": 3.23}, "structure": {"cell": {"a": 4.001, "b": 10.754, "c": 10.31}, "sites": [["Lu", "8f", 0, 0.1428, 0.0691], ["Ti", "4c", 0, 0.8278, 0.25], ["O", "4c", 0, 0.2734, 0.25], ["O", "8f", 0, 0.0501, 0.6226], ["O", "8f", 0, 0.292, 0.5904]], "relaxed_in": "r²SCAN", "starting_structure": "a calculated one from the Materials Project"}, "ground_state": {"method": "r²SCAN", "program": "dft", "energy_above_hull_meV_per_atom": 64, "magnetic_order": "none"}, "notes_on_the_results": {"notes": ["The electrons are so heavy that they may hop rather than move in bands, which the calculation assumes.", "The bands have a gap of 3.23 eV, against a gap of 3.34 eV without spin–orbit coupling.", "Within 0.3 eV of their bottom, the conduction bands have minima at Γ (one valley), at the zone-boundary point k = (0, 0, 0.5) (one valley, 0.01 eV higher), at a point near k = (0.36, 0.91, 0) (2 valleys, 0.02 eV higher), at a point near k = (0.34, 0.86, 0.5) (2 valleys, 0.14 eV higher) and further off at other points. Here k is in the reciprocal axes of the conventional cell. Valleys with a barrier of under 15 meV between them count as one. Where two bands cross, the interpolation can make the crossing look like a valley.", "The sums count the calculated bands' states within 1.2 eV of the band edges, with BoltzTraP2's limit on the Fermi function's argument (fd._FD_XMAX) set to 60. For the second set, our script finds the mean squared velocity at each energy in bins of 0.005 meV, on up to eight randomly shifted k-meshes.", "BoltzTraP2 interpolated the bands from 357 k-points that symmetry leaves distinct, and misses further points near the edges by about 3 meV. The crystal's lattice planes lie up to 10.3 Å apart, so each k-point near a band edge was put on a line of 12 across the zone, at right angles to those planes. As a check, the sums were repeated with lines of half as many, and with a Fourier series that is smoother from one line to the next, each time with other random shifts. That changes the given tables of Seebeck coefficients and conductivities by 2% or less, with a coefficient's size taken as at least 86 μV/K and at most 500.", "The highest power factor is sought among the dopings of 10¹⁷ to 10²¹ per cm³ that give the coefficient the carriers' own sign, and leave the Fermi level within 0.5 eV of the gap. At 300, 600 and 900 K it is still rising at one of those limits.", "The remaining notes are on the crystal's structure and ground state.", "The crystal lies 64 meV per atom above another structure of this formula, one from the Materials Project in space group Pnma."]}, "run_times": {"this_property": ["r²SCAN+SOC single point with band energies, 2 runs (16 atoms, 48 k-points): 37 s (bands at 40 k-points) and 51 s (bands at 110 k-points) on 16 vCPUs (Intel Xeon).", "r²SCAN+SOC single point with band energies, 2 runs (16 atoms, 48 k-points): 33 s (bands at 127 k-points) and 76 s (bands at 126 k-points) on 16 vCPUs (Intel Xeon).", "BoltzTraP2, band interpolation and Boltzmann transport, 3 runs (16 atoms, 25 bands): from 22 s to 44 s (both of those: 357 irreducible k-points) on 4 vCPUs (AMD EPYC), summing to 1.8 min.", "BoltzTraP2, band interpolation and search for valleys (16 atoms, 25 bands, 110 irreducible k-points): 2 s on 4 vCPUs (AMD EPYC).", "Together these used 60 vCPU-minutes."]}}